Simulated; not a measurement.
{"formula": "YInWO6", "space_group": "P4_2nm", "property": "piezoelectric response", "method": {"name": "r²SCAN, from the Berry phases and stresses of strained cells, the Born charges and the vibrations at Γ, at 0 K", "program": "dft", "known_error": "In our tests of r²SCAN on three crystals like wurtzite, d₃₃ was 2 to 20% from the measured one, and a soft crystal's coefficients, or those whose electrons' and atoms' parts largely cancel, can be much further off."}, "notes": ["The coefficients are the independent ones of one domain, in Voigt's notation, with x along a and y in the plane of a and b. e is for a held strain, and d for a free crystal. Both change sign in the inverted crystal.", "The values leave out spin–orbit coupling.", "The remaining notes are on the crystal's structure and ground state.", "The gap in r²SCAN is typically 20 to 30% too narrow, by our tests."], "structure": {"cell": {"a": 4.895, "c": 9.72}, "sites": [["Y", "2a", 0, 0, 0], ["In", "2a", 0, 0, 0.3306], ["W", "2a", 0, 0, 0.6669], ["O", "4c", 0.1806, 0.1806, 0.514], ["O", "4c", 0.1905, 0.1905, 0.8077], ["O", "4c", 0.2213, 0.2213, 0.1706]], "relaxed_in": "r²SCAN", "starting_structure": "a calculated one from the Alexandria database"}, "values": {"largest_longitudinal_e_C_per_m2": 0.44, "largest_longitudinal_d_pC_per_N": 2.4, "largest_shear_d_pC_per_N": 5.1, "size_of_hydrostatic_d_pC_per_N": 2.2, "largest_longitudinal_g_mV_m_per_N": 9.9, "largest_thickness_coupling_k2_percent": 0.3, "largest_shear_thickness_coupling_k2_percent": 0.6, "largest_clamped_film_e31f_C_per_m2": 0.5, "largest_harvesting_figure_GPa": 1.3, "e_C_per_m2": {"e15": 0.32, "e31": 0.5, "e33": 0.01}, "d_pC_per_N": {"d15": 5.1, "d31": 1.6, "d33": -1.1}, "elastic_constants_GPa": {"C11": 228, "C12": 164, "C13": 128, "C33": 382, "C44": 62.3, "C66": 160}}, "ground_state": {"method": "r²SCAN", "program": "dft", "energy_above_hull_meV_per_atom": 68, "magnetic_order": "none"}, "notes_on_the_results": {"notes": ["The longitudinal e is largest in size along any direction 55° from c, at +0.44 C/m². Of that, +0.02 comes from the electrons with the atoms held, and +0.42 from the atoms' shifts, to which the vibration at 259 cm⁻¹ (81% O and 11% W, by kinetic energy) gives +0.41.", "A plate's most nearly longitudinal thickness vibration has a coupling k² of up to 0.3%, with the plate's normal along (x, y, z) = (0.85, 0.00, 0.53). Along it, the static permittivity with the cell held is 27.6, and the stiffness against stretching is 249 GPa. A shear thickness vibration's k² is up to 0.6%, with the normal along any direction normal to c. Its motion is along (x, y, z) = (0.00, 0.00, 1.00) if the normal lies along x, with an e of 0.32 C/m² in size and a stiffness at zero field of 62.3 GPa. The static permittivity along that normal is 29.9.", "In a film that its substrate holds in the plane, the transverse coefficient e₃₁,f, which is the charge on its faces for a stretch in the plane, is up to 0.50 C/m² in size, with the film's normal along c. With that normal, e₃₁,f is +0.50 C/m² for any stretch in the plane. Of the +0.50, −0.03 comes from the electrons with the atoms held, and +0.53 from the atoms' shifts, to which the vibration at 246 cm⁻¹ (56% Y, 27% W and 10% O, by kinetic energy) gives +0.27. The harvesting figure e₃₁,f²/ε is up to 1.3 GPa, with the normal along c, where the film's relative permittivity is 21.5.", "In size, the largest longitudinal d is 2.4 pC/N, along any direction 58° from c. The largest voltage coefficient g of a plate with electrodes on its faces, which is d over the free crystal's permittivity, both along its normal, is 9.9 mV m/N, along any direction 55° from c. The largest shear coefficient of any cut is 5.1 pC/N in size, with the field along any direction normal to c, and the shear in a plane that contains the field. The hydrostatic coefficient, which is the polarisation that an equal pressure on all sides gives, is 2.2 pC/N in size. For a field along the polar axis, in whichever sense gives the larger result, the least of the three principal strain coefficients is −1.1 pC/N."]}, "run_times": {"this_property": ["r²SCAN DFPT Γ-point phonons, permittivity and Born charges with their ground state (18 atoms, 64 k-points, further k-points of its own for the field's response): 37 s on 16 vCPUs (AMD EPYC).", "r²SCAN single point with Berry-phase polarisation, 5 runs (18 atoms, 75 k-points): 17 to 31 s each on 4 vCPUs (Intel Xeon), summing to 2.0 min.", "Together these used 18 vCPU-minutes."]}}